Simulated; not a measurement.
{"material": "amorphous Zr₄₄La₂₂Al₂₀Hf₁₄ oxide", "nominal_atomic_percent": {"Al": 7.17, "Hf": 5.02, "La": 7.89, "O": 64.16, "Zr": 15.77}, "how_its_cells_were_made": "The learned potential PET-MAD-S 1.6 cooled 6 melts of about 100 atoms (starting temperature 3300 to 4400 K) at 74 to 97 K/ps, with its pressure corrected to DFT's, to 45% of their starting temperature, and then to 300 K in a few ps. VASP, in r²SCAN+rVV10 without spin, then relaxed each glass's atoms and volume at 0 K. Springs kept the hot anions from pairing. So fast a quench leaves more disorder than a real glass has, and the composition may really crystallise or unmix.", "cells": 6, "density": {"method": "The volume that VASP's r²SCAN+rVV10 gave after the learned potential's quench.", "known_error": "It was 4% from the measured density (root mean square) in 45 oxide glasses and dense films.", "g_per_cm3": 5.87}, "thermal_conductivity": {"method": "Calculated by the harmonic theory of Allen and Feldman, in r²SCAN+rVV10 without spin, by our plane-wave PAW DFT code. That relaxed each cell's atoms again at its volume, to 0.003 eV/Å, and found its force constants by perturbation theory, at 500 eV and Γ. They were interpolated to 4×4×4 wavevectors, with the long-ranged forces of the Born charges. A mode's diffusivity sums its couplings to the others by the heat flux, and we gave that sum's delta function a Gaussian's standard deviation of 1.1 to 1.2 meV, which is four spacings of the lower half of the modes. The modes have Bose–Einstein statistics, and the structure is frozen at every temperature. Anharmonicity, the long free paths of sound waves, any electrons' heat and a film's interfaces are left out.", "known_error": "It usually reads low, and it failed its check on films. For about 55 bulk oxide glasses at room temperature, it gave a median 0.8 of the measured value, and 0.65 to 1.1 for eight in ten. About a quarter of those were measured as diffusivities, which we multiplied by our own heat capacities. For 19 oxide and nitride films the median was 0.8 too, but that range was 0.5 to 1.6, and it predicted the changes between one laboratory's films no better than assuming none. In–Zn and In–Ga–Zn oxides read 0.45 to 0.75, and no oxide of Hf or Zr could be checked. Other temperatures are nearly unchecked, and the cold values can be much lower still, as Si₃N₄'s was at 100 K.", "numerical_tests": "In tests on three to fourteen oxide cells each, other k-points, a higher cutoff or HSE06 moved the value at 300 K by under 2%. Twice the atoms moved Al₂O₃'s by 2%, and SiO₂'s by −1 ± 8%. VASP's force constants, with our own sum, agreed within 3% in two cells.", "at_300_k_w_per_m_k": 0.86, "its_standard_error_over_the_cells": 0.01, "by_cell_at_300_k_w_per_m_k": {"1": 0.903, "2": 0.86, "3": 0.851, "4": 0.846, "5": 0.836, "6": 0.865}, "thermal_diffusivity_at_300_k_mm2_per_s": 0.361, "by_temperature_w_per_m_k": {"100 K": 0.414, "150 K": 0.584, "200 K": 0.709, "250 K": 0.798, "300 K": 0.86, "400 K": 0.938, "500 K": 0.98, "600 K": 1.01}}, "minimum_thermal_conductivity": {"method": "Cahill and Pohl's formula, for comparison, with the speeds of sound from Voigt's averages of VASP's r²SCAN+rVV10 elastic constants. For those a learned potential proposed how the ions follow a strain.", "known_error": "For about 75 oxides and nitrides, the value at 300 K was a median 1.0 times the measured one, and 0.7 to 1.6 for eight in ten. Such cells' Young's moduli average about a fifth under the measured ones, so the speeds are probably a tenth low.", "longitudinal_and_transverse_speeds_km_per_s": [5.38, 2.83], "at_300_k_w_per_m_k": 0.97, "at_high_temperature_w_per_m_k": 1.1}, "thermodynamics": {"method": "Our harmonic sums over the same r²SCAN+rVV10 modes of our DFT code, at constant volume.", "known_error": "They weren't checked against measurements. They leave out anharmonicity, expansion, the glass transition and the configurational entropy.", "heat_capacity_j_per_g_k": {"100 K": 0.164, "150 K": 0.251, "200 K": 0.319, "250 K": 0.369, "300 K": 0.406, "400 K": 0.453, "500 K": 0.479, "600 K": 0.495}, "vibrational_entropy_at_300_k_j_per_k_and_mole_of_atoms": 19.6, "zero_point_energy_mev_per_atom": 68.3}, "vibrations": {"method": "Our sums over the same harmonic r²SCAN+rVV10 modes and Allen–Feldman diffusivities of our DFT code, with the cells pooled. A participation ratio is 1 where all atoms share a mode's energy equally.", "known_error": "They weren't checked against measurements. In four cells of various glasses, VASP's wavenumbers agreed within about 5 cm⁻¹ (root mean square). So small a cell describes the lowest band poorly, and overstates a localised mode's participation ratio.", "columns": ["per cent of the modes", "their mean diffusivity in mm²/s", "per cent of the conductivity at 300 K", "their mean participation ratio at Γ", "per cent of the infrared intensity at Γ, by the Born charges of every cell"], "by_wavenumber_per_cm": {"0 to 50": [1.5, 0.905, 5.1, 0.14, 0.2], "50 to 100": [7.1, 0.513, 13.2, 0.2, 1.2], "100 to 150": [9.2, 0.432, 14.1, 0.27, 2.0], "150 to 200": [8.6, 0.384, 11.4, 0.37, 4.1], "200 to 250": [8.7, 0.342, 9.9, 0.4, 7.5], "250 to 300": [8.5, 0.329, 8.9, 0.43, 10.2], "300 to 350": [7.8, 0.319, 7.5, 0.42, 12.6], "350 to 400": [7.4, 0.315, 6.6, 0.4, 12.5], "400 to 450": [7.1, 0.316, 5.9, 0.38, 10.6], "450 to 500": [6.9, 0.303, 5.1, 0.35, 10.9], "500 to 550": [6.2, 0.298, 4.1, 0.33, 8.7], "550 to 600": [5.0, 0.278, 2.8, 0.31, 6.2], "600 to 650": [3.8, 0.279, 1.9, 0.29, 3.7], "650 to 700": [3.6, 0.26, 1.5, 0.26, 2.4], "700 to 750": [3.3, 0.24, 1.2, 0.21, 2.5], "750 to 800": [2.8, 0.161, 0.6, 0.15, 1.9], "800 to 850": [1.5, 0.135, 0.2, 0.1, 1.4], "850 to 900": [0.9, 0.079, 0.1, 0.06, 1.2], "900 to 950": [0.1, 0.054, 0.0, 0.02, 0.1]}}, "dielectric_response": {"method": "Perturbation theory in r²SCAN+rVV10 by our DFT code, on a shifted 2×2×2 mesh, with the ions' part from the harmonic modes at Γ. One soft mode can dominate that part in a cell, so these are medians over every cell.", "known_error": "These weren't themselves checked against measurements. In 356 oxide cells both constants were a median 2% above those of a method in VASP, whose static constant erred by about 25% against measured oxides. That one was 1.6 to 1.8 times too high for five of nine films with much La or Zr, and only 0.4 to 0.6 of the four highest measured constants, those of Nb₂O₅, SrTa₂O₆, LaLuO₃ and a bismuth borate.", "electronic_dielectric_constant": 4.15, "static_dielectric_constant": 21.2, "mean_born_charges_e": {"Al": 2.94, "Hf": 4.82, "La": 4.22, "O": -2.43, "Zr": 4.95}}, "run_times": ["r²SCAN+rVV10 relaxation, perturbation theory with a field and Allen–Feldman sums in our DFT code, 6 runs (98 to 103 atoms): 525 to 786 s each on 16 vCPUs (AMD EPYC)."]}